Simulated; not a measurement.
{"formula": "CeCo2Al8", "space_group": "Pbam", "property": "electric field gradients and quadrupole couplings", "method": {"name": "r²SCAN", "program": "dft", "known_error": "In our tests on 74 crystals, none a known magnet or with a U, 83 quadrupole couplings lay typically 10% from the measured ones, but small ones can be far off, and in four salts with nearly degenerate d orbitals Fe's Mössbauer splittings were mostly 1.6 to 3 times too large."}, "notes": ["The gradients are for atoms at rest. Vzz is the tensor's principal value of largest size. A coupling is the size of eQVzz/h, for the isotope's tabulated quadrupole moment Q (Stone, IAEA, INDC(NDS)-0833, 2021). A site's number counts its element's sites in the structure's order.", "Spin–orbit coupling is left out, which can move the gradients at and beside Ce. In our tests it moved some heavy elements' by next to nothing, and Bi's in Bi₂Se₃ by over half.", "The gradients are those of the magnetic state, whose order, uneven filling of the orbitals or slight distortion can give a site a gradient or an asymmetry that the structure's symmetry forbids. Where it makes a site's atoms differ, the largest is given. An NQR line leaves out the hyperfine field of that order, which would split it.", "The remaining notes are on the crystal's structure and ground state.", "r²SCAN leaves the 4f electron of trivalent Ce at the Fermi level, which can make an insulator a metal. A partly filled 4f shell has several states in r²SCAN, and a calculation can end in one that is up to 0.1 eV per atom above the lowest.", "r²SCAN can give a metal moments that are too large, or that the real one lacks, and can choose the wrong order."], "caution": "Some of these results are doubtful; see the notes after them.", "structure": {"cell": {"a": 12.369, "b": 14.273, "c": 3.985}, "sites": [["Ce", "4g", 0.1592, 0.1814, 0], ["Co", "4g", 0.0347, 0.5947, 0], ["Co", "4g", 0.1512, 0.9033, 0], ["Al", "2a", 0, 0, 0], ["Al", "2d", 0, 0.5, 0.5], ["Al", "4g", 0.0955, 0.7473, 0], ["Al", "4g", 0.1595, 0.4559, 0], ["Al", "4h", 0.0257, 0.8683, 0.5], ["Al", "4h", 0.0474, 0.3212, 0.5], ["Al", "4h", 0.1587, 0.6207, 0.5], ["Al", "4h", 0.1688, 0.0079, 0.5], ["Al", "4h", 0.2354, 0.8278, 0.5]], "relaxed_in": "r²SCAN", "starting_structure": "a measured one from the Crystallography Open Database"}, "values": {"sites": {"Ce": {"Vzz_1e21_V_per_m2": null}, "Co1": {"Vzz_1e21_V_per_m2": -2.4, "asymmetry": 0.57, "isotope": "59Co", "quadrupole_coupling_size_MHz": 24.4, "highest_NQR_line_MHz": 5.04}, "Co2": {"Vzz_1e21_V_per_m2": -3.35, "asymmetry": 0.27, "isotope": "59Co", "quadrupole_coupling_size_MHz": 34.0, "highest_NQR_line_MHz": 7.24}, "Al1": {"Vzz_1e21_V_per_m2": -4.06, "asymmetry": 0.09, "Vzz_axis": "towards a neighbouring Co", "isotope": "27Al", "quadrupole_coupling_size_MHz": 14.4, "highest_NQR_line_MHz": 4.31}, "Al2": {"Vzz_1e21_V_per_m2": 4.03, "asymmetry": 0.4, "Vzz_axis": "at 89° to its shortest bond (to Co)", "isotope": "27Al", "quadrupole_coupling_size_MHz": 14.3, "highest_NQR_line_MHz": 4.16}, "Al3": {"Vzz_1e21_V_per_m2": -4.16, "asymmetry": 0.12, "Vzz_axis": "towards a neighbouring Co", "isotope": "27Al", "quadrupole_coupling_size_MHz": 14.7, "highest_NQR_line_MHz": 4.41}, "Al4": {"Vzz_1e21_V_per_m2": -3.82, "asymmetry": 0.3, "Vzz_axis": "towards a neighbouring Co", "isotope": "27Al", "quadrupole_coupling_size_MHz": 13.5, "highest_NQR_line_MHz": 3.99}, "Al5": {"Vzz_1e21_V_per_m2": 1.25, "asymmetry": 0.23, "Vzz_axis": "at 89° to its shortest bond (to Co)", "isotope": "27Al", "quadrupole_coupling_size_MHz": 4.44, "highest_NQR_line_MHz": 1.32}, "Al6": {"Vzz_1e21_V_per_m2": 1.73, "asymmetry": 0.43, "Vzz_axis": "at 88° to its shortest bond (to Co)", "isotope": "27Al", "quadrupole_coupling_size_MHz": 6.12, "highest_NQR_line_MHz": 1.78}, "Al7": {"Vzz_1e21_V_per_m2": 1.94, "asymmetry": 0.42, "Vzz_axis": "at 87° to its shortest bond (to Co)", "isotope": "27Al", "quadrupole_coupling_size_MHz": 6.87, "highest_NQR_line_MHz": 2.0}, "Al8": {"Vzz_1e21_V_per_m2": 2.36, "asymmetry": 0.22, "Vzz_axis": "at 85° to its shortest bond (to Co)", "isotope": "27Al", "quadrupole_coupling_size_MHz": 8.35, "highest_NQR_line_MHz": 2.48}, "Al9": {"Vzz_1e21_V_per_m2": 2.6, "asymmetry": 0.18, "Vzz_axis": "at 85° to its shortest bond (to Co)", "isotope": "27Al", "quadrupole_coupling_size_MHz": 9.21, "highest_NQR_line_MHz": 2.74}}}, "ground_state": {"method": "r²SCAN", "program": "dft", "energy_above_hull_meV_per_atom": 0, "magnetic_order": "antiferromagnetic", "kind_of_order_is_decided_in_this_method": false}, "notes_on_the_results": {"notes": ["In 10²¹ V/m², Vzz comes out as −9.41 (asymmetry 0.36) at Ce. That isn't given as a value, since the f shell may be partly filled, and this calculation can't be relied on for which of its orbitals are filled.", "By Löwdin's projections, Al1's p orbital along the axis of Vzz holds 0.83 electrons, and the two across it 0.67 each on average; Al2's p orbital along the axis of Vzz holds 0.64 electrons, and the two across it 0.83 each on average; Al3's p orbital along the axis of Vzz holds 0.84 electrons, and the two across it 0.68 each on average. These counts move charge from anions to cations, so they compare only between sites with like neighbours, and to about 0.03 electron. In our tests an imbalance of under 0.2 electron followed the gradient poorly.", "At Co1 and Co2, a coarser mesh of k-points may change the gradient by up to a quarter, or by 0.04 × 10²¹ V/m² where it is small.", "The remaining notes are on the crystal's structure and ground state.", "The magnetic order is undecided, since the states that were compared may fill their orbitals differently."]}, "run_times": {"this_property": ["r²SCAN single point with electric field gradients, 2 runs (88 atoms, spin-polarised): 5.8 min (54 k-points) and 8.1 min (90 k-points) on 16 vCPUs (AMD EPYC).", "r²SCAN single point (88 atoms, 72 k-points, spin-polarised): 11 min on 16 vCPUs (AMD EPYC).", "Together these used 6.7 vCPU-hours."]}}